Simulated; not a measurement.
{"formula": "ZrB2", "space_group": "P6/mmm", "property": "the formation energy and the cohesive energy", "method": {"name": "the RPA on formation and cohesion, starting from the crystal as relaxed in r²SCAN", "program": "VASP 6.6.1", "as_run": ["VASP calculated the energy by the RPA, with exact exchange, on r²SCAN's orbitals, for the structure that r²SCAN relaxed, and moved no atom."], "by_quantity": ["formation energy: RPA; from hcp Zr", "cohesive energy: RPA"], "in_general": "Exact exchange plus correlation in the random-phase approximation (RPA), on r²SCAN's orbitals, for the relaxed crystal, its elements and most free atoms, without vibrations. It takes metals and magnets. In our tests it missed 41 measured formation enthalpies by 0.05 eV per atom on average, and r²SCAN by 0.07. Twelve light insulators' cohesive energies were 0.1 to 0.4 eV per atom below the measurements in Goldzak et al. (2022). VASP gives the exchange and correlation energies. In a second check, our DFT code repeats them for the crystal and most elements, but no free atom. Our own scripts combine and extrapolate runs with several cutoffs, k-meshes, boxes and frozen cores.", "caveats": ["The error is judged from the changes with the k-mesh and from tests against a second program. The cohesive energy's error also has an allowance for the free atoms, which is largest, and partly a guess, for an open d shell. Both errors leave out the RPA's own error.", "The RPA's orbitals, r²SCAN's and not PBEsol's, were chosen here partly because they matched measured energies and volumes slightly better, in tests that may have included this crystal."]}, "notes": ["VASP calculated the energy by the RPA, with exact exchange, on r²SCAN's orbitals, for the structure that r²SCAN relaxed, and moved no atom.", "The error is judged from the changes with the k-mesh and from tests against a second program. The cohesive energy's error also has an allowance for the free atoms, which is largest, and partly a guess, for an open d shell. Both errors leave out the RPA's own error. Between two forms of one formula the elements cancel, which usually leaves an error of 0.01 to 0.025 eV per atom. The calculations went as far as 150 k-points for ZrB₂."], "values": {"formation_energy_by_the_RPA_in_eV_per_atom": "-1.06 (from hcp Zr)", "cohesive_energy_by_the_RPA_in_eV_per_atom": 6.77}, "structure": {"cell": {"a": 3.168, "c": 3.551}, "sites": [["Zr", "1a", 0, 0, 0], ["B", "2d", "1/3", "2/3", 0.5]], "relaxed_in": "r²SCAN", "starting_structure": "a measured one from the Crystallography Open Database"}, "notes_on_the_results": {"notes": ["Formation energy by the RPA: −1.06 ± 0.03 eV per atom, from hcp Zr (space group P6_3/mmc) and α-rhombohedral B (space group R-3m), whose energies were found beforehand. Solid Zr and B are as r²SCAN+rVV10 relaxed them.", "r²SCAN itself gives a formation energy of −1.063 eV per atom, from ω-Zr (space group P6/mmm, lower in r²SCAN than its usual form).", "Cohesive energy by the RPA: 6.77 ± 0.10 eV per atom, from free atoms, without zero-point motion. For comparison, it gives 5.9 ± 0.3 for hcp Zr and 5.59 for α-rhombohedral B, in eV per atom.", "r²SCAN itself gives a cohesive energy of 7.09 eV per atom. On the same structure as the RPA, exact exchange alone gives 4.5 eV per atom."], "on_the_method": {"uncertainty_of_the_calculation": {"formation energy": "0.03 eV per atom", "cohesive energy": "0.1 eV per atom"}}}, "run_times": {"this_calculation": ["Choice of k-meshes: 1 s on 4 vCPUs (AMD EPYC).", "VASP, r²SCAN ground state (3 atoms, 18×18×18 k-mesh): 49 s on 16 vCPUs (AMD EPYC).", "VASP, RPA@r²SCAN total energy with its ground state (3 atoms, 3×3×3 k-mesh, 460 eV cutoff, all bands, 307 eV response cutoff): 67 s on 16 vCPUs (AMD EPYC).", "VASP, RPA@r²SCAN total energy at reduced cutoffs with its ground state, 3 runs (3 atoms, 380 eV cutoff, bands to 220 eV, 150 eV response cutoff): from 31 s (3×3×3 k-mesh) to 1.9 min (150 k-points) on 16 vCPUs, summing to 3.2 min.", "Together these used 83 vCPU-minutes."]}}